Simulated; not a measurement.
{"formula": "Cu3Mg(OH)6Cl2", "space_group": "P-3m1", "property": "relaxed structure and ground state", "method": {"name": "HSEsol", "program": "dft", "in_general": "The crystal is relaxed with density functional theory in a plane-wave PAW code, using HSEsol, a hybrid of PBEsol with a quarter of exact exchange at short range, with spin. DFT starts from a learned potential's guess (PET-MAD or PET-OMat) where that lies near the starting structure, and from the starting structure too where the guess goes far. A few collinear magnetic orders are tried wherever a moment survives, and the relaxation keeps the starting symmetry unless such an order lowers it. All this is at 0 K, for perfectly ordered crystals, without zero-point energy, spin–orbit coupling, a Hubbard U or long-range dispersion forces. Here r²SCAN relaxes each crystal first and searches its magnetic orders. HSEsol then relaxes it again on a coarser k-mesh, and its energy is corrected to the usual mesh by the change that r²SCAN shows between the two. In HSE06, where we tested it, that leaves an error of about 2 meV per atom in an insulator, and up to 20 in a metal. Where both functionals give a crystal no moments and a gap of over 0.15 eV, and r²SCAN shows that the coarser mesh displaces its structure, that is corrected in the same way.", "caveats": ["HSEsol keeps HSE06's screening length, which HSE06's authors chose partly by its agreement with 13 solids' measured band gaps, and this crystal may have been among them."]}, "values": {"volume_Å3_per_atom": 10.52, "density_g_per_cm3": 3.4, "formation_energy_eV_per_atom": -1.233, "band_gap_eV": 3.65, "least_direct_gap_eV": 3.97, "magnetic_order": "ferromagnetic", "net_spin_moment_μB_per_formula_unit": 3.0, "largest_atomic_spin_moment_μB": 0.75}, "structure": {"cell": {"a": 6.193, "c": 5.698}, "sites": [["Cu", "3e", 0.5, 0, 0], ["Mg", "1a", 0, 0, 0], ["O", "6i", 0.1767, 0.8233, 0.1558], ["H", "6i", 0.2009, 0.7991, 0.3202], ["Cl", "2d", "1/3", "2/3", 0.6275]], "relaxed_in": "HSEsol", "starting_structure": "a measured one from the Crystallography Open Database", "before_relaxation": {"space_group": "P-3m1", "cell": {"a": 6.273, "c": 5.747}, "sites": [["Cu", "3e", 0.5, 0, 0], ["Mg", "1a", 0, 0, 0], ["O", "6i", 0.1759, 0.8241, 0.1558], ["H", "6i", 0.203, 0.797, 0.283], ["Cl", "2d", "1/3", "2/3", 0.6364]]}}, "measured": ["Measured at 293 K: a = 6.273 Å and c = 5.747 Å (Malcherek and Schlüter, Acta Crystallographica B, 2007; COD 2102738). The relaxed volume is 3.4% smaller. In the measured cell, the relaxed fractional coordinates put every atom but H within 0.06 Å of its measured place, and every H within 0.22 Å. A measured place of H is often rough, above all where it was found with X-rays, which hardly see H and put it too near the atom that it is bonded to."], "notes_on_the_results": {"notes": ["Relaxed Cu₃Mg(OH)₆Cl₂: space group P-3m1, 18 atoms in the primitive cell, 10.52 Å³ per atom, 3.40 g/cm³", "Neighbours: Cu has 4 O at 1.95 Å and 2 Cl at 2.78 Å [CuO₄Cl₂ octahedron, uneven bonds, angles 83 to 97°]. Mg has 6 O at 2.09 Å. O has 1 H at 0.97 Å, 2 Cu at 1.95 Å and 1 Mg at 2.09 Å. H has 1 O at 0.97 Å, and faces 1 Cl at 2.26 Å (O–H···Cl 156°). Cl has 3 H at 2.26 Å on other atoms and 3 Cu at 2.78 Å. The shortest Cu–Cu distance is 3.10 Å and Cu–Mg 3.10 Å.", "The strongest bonds, judged by their lengths, form layers, and the shortest contact between those is H–Cl at 2.26 Å. Between atoms other than H it is O–Cl at 3.17 Å.", "DFT ends in this structure both from the starting structure and from a learned potential's guess. Those two relaxations were in r²SCAN, from whose result HSEsol went on.", "Formation energy: −1.233 eV per atom, from fcc Cu (space group Fm-3m), hcp Mg (space group P6_3/mmc), O₂ molecules, H₂ molecules and Cl₂ molecules.", "Magnetism: undecided, since HSEsol can't rank its best parallel and opposed orders. The results here are for the one that is ferromagnetic, with a net moment of 3.00 μB per formula unit (μ₀M = 0.185 T). The moments within atomic spheres, whose radii are about 0.4 of each atom's shortest bond and so grow with it, are Cu 0.75, O 0.06 μB. r²SCAN searched the magnetic orders from eight collinear starts, and its best with opposed spins was then relaxed in HSEsol too. In HSEsol that lies within 0.1 meV per Cu of parallel spins, which is too little to rank them. In r²SCAN itself, the best order with opposed spins lies 0.1 meV per Cu above parallel spins.", "r²SCAN had relaxed the crystal to 10.78 Å³ per atom.", "Band gap (HSEsol): 3.65 eV, from the top of the valence bands at Γ in the majority spin to the bottom of the conduction bands at M in the other. The least direct gap within one spin is 3.97 eV, at M. On this structure r²SCAN's gap is 1.29 eV, and its least direct gap within one spin is 1.60 eV."]}, "run_times": {"this_calculation": ["r²SCAN single point, 8 runs: from 6 s (18 atoms, 36 k-points, spin-polarised) to 32 s (36 atoms, 24 k-points, spin-polarised, light settings) on 4 vCPUs (AMD EPYC), summing to 2.2 min.", "r²SCAN single point, 6 runs (spin-polarised): from 7 s (36 atoms, 24 k-points, light settings) to 9 s (36 atoms, 144 k-points) on 16 vCPUs, summing to 46 s.", "r²SCAN relaxation, 5 runs (spin-polarised): from 7 s (18 atoms, 180 k-points, 2 steps) to 32 s (36 atoms, 144 k-points, 2 steps) on 16 vCPUs, summing to 83 s.", "HSEsol single point, 5 runs (spin-polarised): from 41 s (18 atoms, 36 k-points) to 2.1 min (36 atoms, 18 k-points) on 16 vCPUs, summing to 6.9 min.", "PBEsol+U single point, 4 runs (spin-polarised): from 5 s (18 atoms, 18 k-points) to 10 s (36 atoms, 9 k-points) on 4 vCPUs (AMD EPYC), summing to 30 s.", "PBEsol+U search for the lowest filling of the orbitals, 2 runs (spin-polarised, light settings): 5 s (18 atoms, 18 k-points) and 7 s (36 atoms, 9 k-points) on 4 vCPUs (AMD EPYC).", "HSEsol relaxation, 2 runs (spin-polarised): 4.7 min (18 atoms, 36 k-points, 6 steps) and 11 min (36 atoms, 18 k-points, 7 steps) on 16 vCPUs (AMD EPYC).", "r²SCAN single point with band energies, 2 runs (18 atoms, 243 k-points, spin-polarised): 8 s (bands at 53 k-points) and 13 s (bands at 9 k-points) on 16 vCPUs.", "Together these used 6.9 vCPU-hours."]}}